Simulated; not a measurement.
{"formula": "C18H18CuN8O16", "space_group": "P-1", "property": "relaxed structure and formation energy", "method": {"name": "r²SCAN+rVV10", "program": "dft", "known_error": "On molecular and organic crystals with hydrogen in our tests, none with a Hubbard U, it put 14 formation energies 0.1 eV per atom below their measured enthalpies, and made volumes 5% too small, on average. Its competing phases and elements may have used any of our builds. Put on one zero, their energies agreed within 0.13 meV per atom in nine of ten, but about one magnetic run in fifty ended in another state."}, "notes": ["The hull is built from a list of measured and predicted phases of these elements, in the same method. Most of those were relaxed by a learned potential and then loosely by DFT, which in a few left the potential's cell as it was.", "In our tests the cohesive energies of 22 transition metals missed by 0.4 eV per atom on average, and a compound carries its elements' errors in proportion.", "The formation energy leaves out zero-point energy, which matters with so much hydrogen.", "The cohesive energy is relative to free atoms, and not to free molecules.", "An organic compound can lie far above the hull and still keep, since its bonds change only over high barriers.", "The groups are judged by their atoms' distances, and leave out bonds to metals.", "A label such as C1 counts that element's sites, in the structure's order.", "The formation energy is relative to fcc Cu, graphite, O₂ molecules, N₂ molecules and H₂ molecules.", "Our list of phases has no other structure of this formula, so none was compared.", "r²SCAN binds monovalent Cu in oxides too weakly against divalent Cu and the metal, by about 0.1 eV for each Cu atom in our test against measurement. So it makes Cu₂O unstable against CuO and Cu, though the real one is stable.", "Without a U, the gap in r²SCAN+rVV10 of a compound with moments on an open d shell can be several times too narrow.", "r²SCAN+rVV10 can choose the wrong magnetic order, or give one to a crystal that really has none."], "caution": "Some of these results are doubtful; see the notes after them.", "structure": {"cell": {"a": 7.924, "b": 8.18, "c": 9.373, "alpha": 74.74, "beta": 91.36, "gamma": 87.44}, "sites": [["Cu", "1a", 0, 0, 0], ["C", "2i", 0.0572, 0.2825, 0.7502], ["C", "2i", 0.109, 0.1897, 0.6461], ["C", "2i", 0.1092, 0.4541, 0.7129], ["C", "2i", 0.2052, 0.524, 0.5954], ["C", "2i", 0.207, 0.2577, 0.527], ["C", "2i", 0.2536, 0.4236, 0.5023], ["C", "2i", 0.3338, 0.856, 0.9929], ["C", "2i", 0.4043, 0.3065, 0.0054], ["C", "2i", 0.4861, 0.0522, 0.2136], ["O", "2i", 0.019, 0.7742, 0.1311], ["O", "2i", 0.0553, 0.0349, 0.2546], ["O", "2i", 0.0854, 0.4318, 0.1582], ["O", "2i", 0.1409, 0.929, 0.5982], ["O", "2i", 0.1763, 0.6344, 0.8536], ["O", "2i", 0.2291, 0.9785, 0.9383], ["O", "2i", 0.3781, 0.648, 0.3489], ["O", "2i", 0.4302, 0.3969, 0.3184], ["N", "2i", 0.0624, 0.0169, 0.6648], ["N", "2i", 0.0631, 0.5598, 0.8111], ["N", "2i", 0.3597, 0.4936, 0.3814], ["N", "2i", 0.4765, 0.8357, 0.9296], ["H", "2i", 0.2442, 0.6527, 0.577], ["H", "2i", 0.2439, 0.1823, 0.4528], ["H", "2i", 0.3111, 0.7626, 0.0965], ["H", "2i", 0.2791, 0.2588, -0.0022], ["H", "2i", 0.3496, 0.0481, 0.2225], ["H", "2i", 0.3981, 0.3935, 0.0754], ["H", "2i", 0.4441, 0.3723, 0.8957], ["H", "2i", 0.459, 0.0747, 0.7769], ["H", "2i", 0.4611, 0.8997, 0.6976]], "relaxed_in": "r²SCAN+rVV10", "before_relaxation": {"source": "a measured one from the Crystallography Open Database", "space_group": "P-1", "cell": {"a": 8.062, "b": 8.336, "c": 9.843, "alpha": 73.95, "beta": 88.8, "gamma": 87.97}, "sites": [["Cu", "1a", 0, 0, 0], ["C", "2i", 0.0606, 0.2778, 0.7512], ["C", "2i", 0.1088, 0.1916, 0.6486], ["C", "2i", 0.1098, 0.448, 0.7118], ["C", "2i", 0.2014, 0.5223, 0.5951], ["C", "2i", 0.203, 0.2633, 0.5293], ["C", "2i", 0.249, 0.4268, 0.5041], ["C", "2i", 0.3263, 0.8548, 0.984], ["C", "2i", 0.4122, 0.2972, 0.0105], ["C", "2i", 0.4866, 0.0516, 0.2132], ["O", "2i", 0.0137, 0.7809, 0.1307], ["O", "2i", 0.0593, 0.0317, 0.2559], ["O", "2i", 0.0863, 0.4347, 0.1685], ["O", "2i", 0.1381, 0.9363, 0.6017], ["O", "2i", 0.1713, 0.6133, 0.8553], ["O", "2i", 0.2237, 0.9723, 0.9317], ["O", "2i", 0.3672, 0.6525, 0.3473], ["O", "2i", 0.4214, 0.4088, 0.3186], ["N", "2i", 0.0597, 0.0206, 0.6667], ["N", "2i", 0.061, 0.5497, 0.8079], ["N", "2i", 0.3515, 0.5013, 0.3814], ["N", "2i", 0.4697, 0.8374, 0.924], ["H", "2i", 0.2312, 0.6331, 0.5767], ["H", "2i", 0.235, 0.2018, 0.4669], ["H", "2i", 0.2989, 0.7774, 0.0687], ["H", "2i", 0.3067, 0.2511, 0.0021], ["H", "2i", 0.3683, 0.0413, 0.2205], ["H", "2i", 0.3999, 0.373, 0.068], ["H", "2i", 0.4524, 0.3559, 0.9183], ["H", "2i", 0.4615, 0.0564, 0.7768], ["H", "2i", 0.4757, 0.9034, 0.7134]]}}, "values": {"formation_energy_eV_per_atom": -0.239, "energy_above_hull_meV_per_atom": 515, "cohesive_energy_eV_per_atom": 4.65, "band_gap_eV": 1.68, "gap_is_direct": false, "least_direct_gap_eV": 1.9, "density_g_per_cm3": 1.89, "volume_Å3_per_atom": 9.59, "magnetic_order": "ferromagnetic", "kind_of_order_is_decided_in_this_method": false, "net_moment_μB_per_formula_unit": 1.0, "covalent_groups_of_non_metals_per_formula_unit": {"C6H2N3O7": 2, "C3H7NO": 2}, "dimensions_of_bonding": 0, "is_polar": false, "nearest_neighbours_Å": {"C–H": 1.08, "O–N": 1.22, "C–O": 1.26, "C–N": 1.31, "C–C": 1.37, "Cu–O": 1.93}, "neighbours": {"Cu": "6 O (4 at 1.93 and 2 at 2.51 Å)", "C1": "1 O at 1.27 Å and 2 C at 1.44 Å", "C2, C3 and C6": "2 C at 1.37 to 1.44 Å and 1 N at 1.44 to 1.46 Å", "C4 and C5": "1 H at 1.08 Å and 2 C at 1.37 to 1.39 Å (C–C–C 118 to 119°)", "C7": "1 H at 1.09 Å, 1 O at 1.26 Å and 1 N at 1.31 Å (O–C–N 122°)", "C8 and C9": "3 H at 1.09 Å and 1 N at 1.46 Å", "O1 and O6": "1 C at 1.26 to 1.27 Å and 1 Cu at 1.93 Å (C–O–Cu 126 to 128°)", "O2": "1 N at 1.23 Å and 1 Cu at 2.51 Å (N–O–Cu 111°)", "O3, O4, O5, O7 and O8": "1 N at 1.22 to 1.24 Å", "N1, N2 and N3": "2 O at 1.22 to 1.24 Å (123 to 126° apart) and 1 C at 1.44 to 1.46 Å", "N4": "3 C (1 at 1.31 and 2 at 1.46 Å)", "H1, H2, H3, H4, H5, H6, H7, H8 and H9": "1 C at 1.08 to 1.09 Å"}, "lowest_mixture_of_other_formulas": [{"formula": "NH4HCO3", "space_group": "Pccn", "share_of_atoms": 0.41, "formation_energy_eV_per_atom": -0.965, "structure_is_from": "the Materials Project"}, {"formula": "C3H3O3N3", "space_group": "C2/c", "share_of_atoms": 0.361, "formation_energy_eV_per_atom": -0.711, "structure_is_from": "the Materials Project"}, {"formula": "C", "share_of_atoms": 0.139}, {"formula": "CO2", "space_group": "Pa-3", "share_of_atoms": 0.074, "formation_energy_eV_per_atom": -1.384, "structure_is_from": "the Materials Project"}, {"formula": "Cu", "share_of_atoms": 0.016}], "energy_above_that_mixture_meV_per_atom": 515}, "measured": ["Measured at 298 K: a = 8.062 Å, b = 8.336 Å, c = 9.843 Å, α = 73.95°, β = 88.80° and γ = 87.97° (Li et al., Acta Crystallographica E, 2009; COD 2220520). The relaxed volume is 7.9% smaller. In the measured cell, the relaxed fractional coordinates put every atom but H within 0.18 Å of its measured place, and every H within 0.29 Å. A measured place of H is often rough, above all where it was found with X-rays, which hardly see H and put it too near the atom that it is bonded to."], "notes_on_the_results": {"notes": ["DFT reaches this structure both by itself and after a learned potential has taken the relaxation's first steps. No distortion of lower symmetry was looked for, except any that an order of spins or orbitals brings, so the crystal may be unstable against one.", "Its volume ends 8% smaller than in the measured structure from which it began. The calculation leaves out thermal and zero-point expansion.", "The strongest bonds, judged by their lengths, form separate CuC₁₈O₁₆N₈H₁₈ groups, and the shortest contact between those is O–H at 2.29 Å. Between atoms other than H it is C–O at 2.81 Å.", "The magnetic order is undecided, since the lowest states are too close to rank with confidence. The spins lie 7.9 Å or more apart and hardly couple, so they would be paramagnetic at all but the lowest temperatures.", "The band gap runs from the top of the valence bands at Γ in the majority spin to the bottom of the conduction bands at the zone-boundary point k = (0.5, 0, 0) in the other. The least direct gap within one spin lies at a point near k = (−0.04, 0.25, 0.26). Here k is in the reciprocal axes of the conventional cell."]}, "run_times": {"relaxation_and_ground_state": ["The learned potential PET-MAD, first guess at the structure, which DFT may not use (61 atoms): 48 s on 4 vCPUs (AMD EPYC).", "r²SCAN+rVV10 single point, 17 runs: from 6 s (61 atoms, 18 k-points, light settings) to 34 s (61 atoms, 18 k-points, spin-polarised, light settings) on 16 vCPUs, summing to 5.2 min.", "r²SCAN+rVV10 relaxation, 5 runs (spin-polarised): from 30 s (61 atoms, 12 k-points, 12 steps) to 1.7 min (122 atoms, 40 k-points, 2 steps) on 16 vCPUs, summing to 4.4 min.", "r²SCAN+rVV10 single point with band energies, 2 runs (61 atoms, 80 k-points, spin-polarised): 50 s (bands at 38 k-points) and 3.2 min (bands at 78 k-points) on 16 vCPUs.", "Together these used 3.7 vCPU-hours."]}}